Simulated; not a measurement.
{"formula": "CdCr2O4", "space_group": "Fd-3m", "property": "the optical frequencies, with the atoms that move in each", "method": {"name": "lattice dynamics at Γ, starting from the crystal as relaxed in r²SCAN", "program": "our DFT code", "run_in": "r²SCAN", "as_run": ["Our DFT code calculated the vibrations at Γ from displacements in r²SCAN, for the relaxed crystal, in its magnetic order and averaged over that order's domains."], "in_general": "The harmonic frequencies at the zone centre of the primitive cell are calculated in the ground state's own method and magnetic order, for a metal or an insulator. They leave out the longitudinal shift, anharmonicity and the rest of the zone, so they can't show that a crystal is stable. Against 15 or more crystals' measurements, r²SCAN's and HSE06's highest frequency was typically 2 or 3% off, more if soft. Our DFT code gives the force constants, or VASP the forces on displaced atoms, from which our own scripts take them. The scripts impose the crystal's symmetry and the acoustic sum rule, and find the modes."}, "notes": ["Our DFT code calculated the vibrations at Γ from displacements in r²SCAN, for the relaxed crystal, in its magnetic order and averaged over that order's domains."], "values": {"lowest_optical_vibration_at_Γ_in_cm⁻¹": 131, "highest_vibration_at_Γ_without_the_longitudinal_shift_in_cm⁻¹": 691}, "structure": {"origin_choice": 2, "cell": {"a": 8.61}, "sites": [["Cd", "8a", 0.125, 0.125, 0.125], ["Cr", "16d", 0.5, 0.5, 0.5], ["O", "32e", 0.2685, 0.2685, 0.2685]], "relaxed_in": "r²SCAN", "starting_structure": "a measured one from the Crystallography Open Database"}, "notes_on_the_results": {"notes": ["Optical vibrations at Γ in cm⁻¹, each with the element that has the largest share of its kinetic energy: 131 (×3, 96% Cd), 151 (×3, 52% Cd), 199 (×3, 74% Cr), 304 (×2, 99% Cr), 362 (×3, 85% Cr), 398 (×3, 100% O), 415 (×3, 74% O), 440 (×2, 100% O), 452 (×3, 67% O), 457 (×2, 99% O), 458 (99% Cr), 490 (×3, 98% O), 593 (×3, 98% O), 597 (×3, 85% O), 662 (99% O), 691 (100% O). In a polar crystal these are the transverse frequencies.", "Each element's frequency in cm⁻¹, if one of its atoms moved in every primitive cell, all in step, with the other atoms held, as a root mean square over sites and directions: Cd 161, Cr 332 and O 488. The root mean square of all the frequencies at Γ, with the three acoustic ones as zero, is 414 cm⁻¹."]}, "run_times": {"this_calculation": ["Our DFT code, r²SCAN finite-difference Γ-point phonons with their ground state (28 atoms, 64 k-points, spin-polarised): 15 min on 16 vCPUs (AMD EPYC)."]}}